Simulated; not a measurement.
{"material": "amorphous SiO₂/largely crystalline HfO₂ with an oxide layer of 50% Ac and 50% Tl, at 3.6×10¹⁴ cations/cm²", "family": "thinner and thicker dipole layers between amorphous silica and largely crystalline hafnia", "design": {"dopant": "Ac", "codopant": "Tl", "share": 50, "cations": 4}, "added_cations_1e14_per_cm2": {"Ac": 1.81, "Tl": 1.81}, "method": "Learned potentials made this structure. NEP89 quenched the two films, and PET-MAD relaxed them, and then, with every mass set to 25 u, melted the middle of the stack at 5000 K, held it at 3200 K for 4.5 ps, cooled it to 1400 K in 9 ps and then to 100 K, and relaxed it. r²SCAN at 500 eV (PAW, Γ point, dipole correction) then relaxed it for up to 12 steps, towards 0.12 eV/Å. Atoms tagged 0 stayed where the potentials put them, and those tagged 2 moved as one body. The undoped stacks' and crystalline oxides' values were calculated beforehand in the DFT code, with the same PAW files. A threshold shift is the vacuum step of a blank, which is the same stack with a layer of HfO₂, less this stack's. The blank's layer has as many cations as this one. What HSE06 adds to the blank is taken from a blank with eight. No cell was tested for whether bonds still join the silica to the hafnia.", "check_against_measurements": "At this dose the method failed its check. With La, Al and Y, mean shifts from the blank were 0.165 V off, where predicting no shift gives 0.166, though the three came out in the measured order. From the stack with no layer, which wasn't the check's zero, they were 0.05 V off. The measured values were interpolated or scaled from other doses, and the other elements and quantities are unchecked at this one. No measured shift was compared for Ac. No measured shift was compared for Tl.", "limits": "There is no silicon channel, gate metal or fixed charge, and the layer was put at the interface by hand. The potentials have no explicit long-range electrostatics. PET-MAD's energies favour large dipoles more than r²SCAN's do, so it probably exaggerates differences between layers. The slab's free faces can set its gap. The melt's height is fixed by an assumed volume for each oxide, which the added thickness mostly repeats.", "note": "This is one small glass. Its step scatters from glass to glass by 0.6 to 1.2 V, depending on the layer, so only the mean of many is a prediction. A state's shares are as the DFT code divides it among the atoms, and another division would give other shares.", "zero_of_the_shifts": "The blank only adds HfO₂ to HfO₂, which should shift nothing, yet its vacuum step lies 0.21 ± 0.05 V from that of the stack with no layer, for an unknown cause. So the zero of these shifts is unsure by about that much, and those from the blank were mostly more negative than the measured ones.", "threshold_shift_of_all_cells_V": {"mean": -0.551, "standard_error": 0.073, "cells": 127, "mean_from_the_stack_with_no_layer": -0.332}, "r2SCAN": {"vacuum_step_hafnia_less_silica_eV": -1.267, "slab_gap_eV": 3.921, "highest_filled_state_shares": {"O": 0.66, "Si": 0.0, "Hf": 0.04, "Tl": 0.28, "Ac": 0.02}, "lowest_empty_state_shares": {"O": 0.44, "Si": 0.01, "Hf": 0.19, "Tl": 0.35, "Ac": 0.01}, "threshold_shift_V": -0.439, "largest_force_left_eV_per_angstrom": 0.078, "dopants": {"Ac": {"effective_coordination_number": 5.34, "oxygen_bond_angstrom": 2.5, "share_of_its_oxygens_on_Si": 0.09, "share_of_its_oxygens_on_Hf": 0.91}, "Tl": {"effective_coordination_number": 4.23, "oxygen_bond_angstrom": 2.682, "share_of_its_oxygens_on_Si": 0.44, "share_of_its_oxygens_on_Hf": 0.89}}, "Si_O_Si_bridges": 45, "oxygens_on_one_Si": 6, "O_O_bonds": 0}, "structure_from_the_learned_potentials": {"cell_angstrom": [10.5, 10.5, 28.0], "elements": "O O O O O Si Si O Si Si Si Si O O O O O O Si O O O Si O Si Si O Si Si O O O O O O Si O O O O Si O O O O Si Si Si O O O Si Si Si O O O O O O O Si O O O Si O O Si Si O O Hf Hf O Hf Hf O Hf O O O O O Hf O O O O Hf O O Hf Hf Hf Hf Hf O Hf O O Hf Hf O O O O O O O O Hf O O Hf O Hf O O O O O Hf O O Hf O O O O O Hf O O O O Hf O Hf O O O Hf O Tl O O Ac O O Ac Tl", "tags": "11100010101011010011110001001100010111001110101101010011110111000111000021212112221112111112212111112221211122222222222121111112212221112112122211111111", "positions_angstrom": [[7.55, 0.94, 9.67], [1.256, 7.762, 9.738], [10.457, 8.367, 12.314], [3.056, 2.138, 5.256], [9.836, 2.84, 7.548], [6.588, 8.017, 8.505], [9.562, 6.993, 12.279], [6.633, 6.939, 7.301], [2.75, 8.211, 9.286], [5.746, 5.693, 6.813], [6.82, 3.827, 12.803], [9.728, 3.36, 5.994], [9.255, 9.7, 10.464], [4.282, 1.893, 12.635], [7.892, 8.933, 8.35], [2.738, 0.796, 10.807], [4.562, 0.267, 6.423], [6.863, 2.815, 7.488], [6.628, 6.779, 11.471], [1.42, 2.878, 11.728], [8.221, 3.857, 13.616], [6.503, 7.181, 9.909], [1.737, 2.535, 6.089], [1.404, 1.349, 7.165], [3.181, 6.99, 6.668], [0.792, 6.206, 9.979], [0.522, 5.616, 8.498], [4.098, 9.515, 7.29], [9.755, 9.844, 12.001], [3.908, 9.803, 12.632], [2.936, 9.624, 8.441], [5.341, 8.984, 8.179], [10.031, 4.957, 6.119], [0.432, 0.469, 12.043], [1.696, 6.51, 6.267], [1.274, 1.443, 11.053], [3.622, 8.159, 10.636], [3.252, 7.52, 13.368], [3.284, 7.019, 8.303], [5.412, 4.876, 8.174], [4.051, 0.621, 11.728], [0.516, 1.645, 9.658], [6.958, 2.491, 11.87], [1.871, 3.975, 6.858], [5.576, 3.682, 13.917], [6.883, 3.196, 5.894], [1.857, 4.37, 12.172], [4.015, 3.12, 13.636], [3.531, 8.483, 6.167], [0.845, 4.778, 13.341], [0.426, 2.668, 5.133], [4.028, 8.257, 12.176], [5.512, 3.273, 8.288], [0.095, 1.511, 8.121], [6.583, 5.195, 11.886], [7.998, 7.413, 12.068], [1.867, 5.348, 10.856], [9.967, 6.167, 10.941], [6.562, 4.777, 5.764], [5.417, 0.437, 10.89], [8.649, 10.048, 13.124], [8.503, 10.227, 9.141], [9.449, 0.382, 8.023], [4.343, 6.039, 6.088], [8.344, 2.953, 5.286], [6.437, 1.656, 10.58], [5.586, 2.788, 9.794], [5.556, 7.687, 12.299], [0.892, 5.282, 6.959], [4.426, 1.811, 6.046], [4.299, 2.592, 7.47], [5.72, 2.302, 5.198], [7.405, 1.814, 22.436], [9.343, 5.932, 17.684], [2.152, 0.67, 22.856], [3.617, 8.111, 18.815], [3.904, 1.821, 22.436], [4.237, 6.329, 18.331], [0.258, 3.221, 18.774], [2.149, 5.924, 22.864], [0.402, 3.074, 20.857], [9.152, 8.364, 22.805], [5.683, 3.859, 19.132], [9.16, 4.552, 19.201], [3.955, 2.613, 18.638], [5.657, 0.67, 22.859], [0.234, 2.736, 15.484], [3.064, 2.558, 14.791], [5.68, 1.274, 18.623], [0.532, 9.144, 18.238], [2.23, 9.659, 19.233], [0.4, 5.599, 21.049], [3.9, 7.074, 22.434], [5.245, 10.269, 17.067], [9.153, 9.732, 21.327], [1.873, 1.598, 16.18], [7.284, 2.461, 18.808], [0.544, 4.804, 17.319], [9.839, 4.403, 14.584], [7.244, 9.598, 17.003], [9.15, 5.922, 22.867], [0.401, 1.817, 22.437], [5.653, 9.735, 21.331], [9.23, 9.564, 19.21], [5.652, 5.926, 22.863], [3.85, 8.806, 16.937], [3.09, 6.256, 15.82], [1.79, 2.111, 18.082], [7.404, 0.349, 21.038], [5.651, 3.112, 22.811], [9.153, 3.109, 22.819], [2.151, 9.738, 21.327], [2.149, 8.365, 22.8], [0.401, 8.325, 20.847], [7.403, 7.071, 22.436], [0.401, 0.352, 21.041], [9.152, 4.481, 21.344], [7.411, 3.072, 20.858], [5.648, 8.366, 22.806], [3.79, 1.153, 16.985], [3.903, 8.326, 20.847], [8.668, 5.258, 16.017], [4.204, 7.748, 15.157], [7.439, 6.633, 18.148], [0.927, 10.336, 16.65], [7.568, 8.529, 18.641], [3.796, 3.887, 17.171], [7.407, 8.321, 20.849], [3.901, 5.598, 21.05], [5.562, 9.136, 18.983], [3.905, 0.352, 21.043], [5.652, 4.486, 21.341], [2.154, 3.112, 22.811], [5.917, 6.861, 15.156], [9.26, 1.94, 18.591], [2.204, 4.271, 19.285], [0.4, 7.073, 22.433], [5.408, 9.568, 15.124], [2.523, 5.484, 17.582], [9.151, 0.665, 22.857], [9.667, 7.866, 17.328], [7.404, 5.598, 21.05], [2.149, 4.485, 21.34], [3.904, 3.074, 20.854], [0.99, 8.018, 14.776], [9.532, 6.456, 13.804], [1.729, 7.359, 18.203], [7.569, 8.598, 14.681], [7.21, 2.998, 16.956], [3.36, 4.331, 12.771], [5.972, 4.988, 16.747], [8.654, 1.337, 15.718]]}, "structure_after_r2SCAN": {"cell_angstrom": [10.5, 10.5, 28.0], "elements": "O O O O O Si Si O Si Si Si Si O O O O O O Si O O O Si O Si Si O Si Si O O O O O O Si O O O O Si O O O O Si Si Si O O O Si Si Si O O O O O O O Si O O O Si O O Si Si O O Hf Hf O Hf Hf O Hf O O O O O Hf O O O O Hf O O Hf Hf Hf Hf Hf O Hf O O Hf Hf O O O O O O O O Hf O O Hf O Hf O O O O O Hf O O Hf O O O O O Hf O O O O Hf O Hf O O O Hf O Tl O O Ac O O Ac Tl", "tags": "11100010101011010011110001001100010111001110101101010011110111000111000021212112221112111112212111112221211122222222222121111112212221112112122211111111", "positions_angstrom": [[7.525, 0.977, 9.607], [1.186, 7.829, 9.63], [10.453, 8.528, 12.272], [3.056, 2.138, 5.256], [9.836, 2.84, 7.548], [6.588, 8.017, 8.505], [9.523, 7.186, 12.19], [6.633, 6.939, 7.301], [2.709, 8.222, 9.259], [5.746, 5.693, 6.813], [6.938, 3.916, 12.769], [9.728, 3.36, 5.994], [9.257, 9.81, 10.462], [4.319, 1.939, 12.726], [7.892, 8.933, 8.35], [2.831, 0.895, 10.837], [4.562, 0.267, 6.423], [6.863, 2.815, 7.488], [6.636, 6.86, 11.479], [1.463, 3.006, 11.655], [8.314, 3.957, 13.626], [6.502, 7.209, 9.906], [1.737, 2.535, 6.089], [1.404, 1.349, 7.165], [3.181, 6.99, 6.668], [0.734, 6.289, 9.948], [0.522, 5.616, 8.498], [4.098, 9.515, 7.29], [9.793, 10.021, 11.979], [3.973, 9.832, 12.664], [2.936, 9.624, 8.441], [5.341, 8.984, 8.179], [10.031, 4.957, 6.119], [0.512, 0.588, 12.008], [1.696, 6.51, 6.267], [1.358, 1.549, 11.023], [3.494, 8.208, 10.653], [3.192, 7.666, 13.441], [3.284, 7.019, 8.303], [5.412, 4.876, 8.174], [4.117, 0.684, 11.792], [0.579, 1.684, 9.63], [7.065, 2.587, 11.821], [1.871, 3.975, 6.858], [5.664, 3.815, 13.828], [6.883, 3.196, 5.894], [1.9, 4.482, 12.151], [4.102, 3.278, 13.589], [3.531, 8.483, 6.167], [0.95, 4.871, 13.372], [0.426, 2.668, 5.133], [3.955, 8.271, 12.17], [5.512, 3.273, 8.288], [0.095, 1.511, 8.121], [6.739, 5.276, 11.852], [7.953, 7.618, 12.059], [1.817, 5.5, 10.867], [9.881, 6.33, 10.856], [6.562, 4.777, 5.764], [5.496, 0.492, 10.982], [8.717, 10.315, 13.102], [8.483, 10.249, 9.13], [9.449, 0.382, 8.023], [4.343, 6.039, 6.088], [8.344, 2.953, 5.286], [6.481, 1.711, 10.586], [5.569, 2.795, 9.798], [5.438, 7.622, 12.248], [0.892, 5.282, 6.959], [4.426, 1.811, 6.046], [4.299, 2.592, 7.47], [5.72, 2.302, 5.198], [7.52, 2.295, 22.449], [9.369, 6.359, 17.656], [2.267, 1.152, 22.868], [3.749, 8.636, 18.812], [4.02, 2.302, 22.448], [4.301, 6.81, 18.456], [0.393, 3.716, 18.77], [2.264, 6.405, 22.876], [0.517, 3.555, 20.87], [9.267, 8.845, 22.818], [5.782, 4.379, 19.137], [9.228, 4.998, 19.208], [4.098, 3.102, 18.659], [5.772, 1.152, 22.872], [0.333, 3.156, 15.665], [3.15, 2.857, 14.796], [5.894, 1.813, 18.58], [0.645, 9.587, 18.274], [2.335, 10.14, 19.254], [0.515, 6.081, 21.061], [4.015, 7.555, 22.446], [5.424, 10.778, 17.077], [9.268, 10.213, 21.339], [1.988, 2.007, 16.272], [7.446, 3.061, 18.786], [0.642, 5.329, 17.365], [9.873, 4.68, 14.581], [7.401, 10.063, 17.06], [9.265, 6.403, 22.879], [0.517, 2.298, 22.449], [5.769, 10.216, 21.343], [9.347, 10.04, 19.238], [5.767, 6.408, 22.875], [4.045, 9.294, 16.929], [3.389, 6.801, 15.922], [1.914, 2.555, 18.175], [7.52, 0.83, 21.051], [5.767, 3.594, 22.823], [9.268, 3.59, 22.831], [2.266, 10.219, 21.34], [2.264, 8.846, 22.812], [0.516, 8.807, 20.859], [7.518, 7.552, 22.448], [0.516, 0.834, 21.053], [9.267, 4.962, 21.356], [7.527, 3.553, 20.87], [5.764, 8.848, 22.818], [3.912, 1.611, 17.076], [4.018, 8.807, 20.86], [8.786, 5.778, 15.926], [4.357, 8.337, 15.094], [7.486, 7.094, 18.123], [1.057, 10.745, 16.675], [7.703, 8.981, 18.678], [3.841, 4.35, 17.177], [7.522, 8.802, 20.862], [4.016, 6.08, 21.063], [5.688, 9.649, 19.005], [4.021, 0.833, 21.056], [5.767, 4.968, 21.353], [2.269, 3.593, 22.823], [6.035, 7.411, 15.12], [9.394, 2.436, 18.545], [2.312, 4.779, 19.3], [0.516, 7.554, 22.445], [5.607, 10.093, 15.14], [2.627, 6.001, 17.621], [9.266, 1.147, 22.869], [9.721, 8.3, 17.408], [7.519, 6.079, 21.062], [2.264, 4.966, 21.352], [4.019, 3.555, 20.866], [1.081, 8.042, 14.727], [9.61, 6.583, 13.668], [1.855, 7.877, 18.174], [7.829, 8.983, 14.844], [7.385, 3.63, 16.944], [3.448, 4.427, 12.635], [5.955, 5.543, 16.727], [8.772, 1.766, 15.879]]}, "run_times": ["melt and quench of 2 cells with the learned potential PET-MAD, 64 runs (152 atoms): 2,760 to 8,044 s each on 4 vCPUs (AMD EPYC).", "r²SCAN relaxation, 127 runs (152 atoms): 263 to 1,882 s each on 16 vCPUs (AMD EPYC, Intel Xeon).", "HSE06 single point, 4 runs (152 atoms): 665 to 1,235 s each on 16 vCPUs (AMD EPYC, Intel Xeon)."]}